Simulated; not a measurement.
{"formula": "Ca4GeS5", "space_group": "I4", "property": "band gap under pressure", "method": {"name": "r²SCAN, from cells of slightly less and more volume with the shape and atoms relaxed, at 0 K", "program": "dft", "known_error": "In our tests of r²SCAN on nine mostly stiff crystals without moments, the gap's dE/d ln V was on average 1.0 eV from the measured one and its dE/dP 7 meV per GPa, though a soft crystal's error per GPa can be many times that."}, "notes": ["The remaining notes are on the crystal's structure and ground state.", "The gap in r²SCAN is typically 20 to 30% too narrow, by our tests."], "values": {"gap_slope_with_pressure_meV_per_GPa": -89.2, "gap_slope_with_log_volume_eV": 5.11, "least_direct_gap_slope_with_log_volume_eV": 4.16, "hydrostatic_bulk_modulus_GPa": 57.3}, "structure": {"cell": {"a": 8.962, "c": 5.683}, "sites": [["Ca", "8c", 0.1016, 0.3004, 0], ["Ge", "2a", 0, 0, 0.4717], ["S", "2a", 0, 0, 0.0505], ["S", "8c", 0.0996, 0.2984, 0.4984]], "relaxed_in": "r²SCAN", "starting_structure": "a calculated one from the Alexandria database"}, "ground_state": {"method": "r²SCAN", "program": "dft", "energy_above_hull_meV_per_atom": 54, "band_gap_eV": 2.46, "magnetic_order": "none"}, "notes_on_the_results": {"notes": ["With 2% less and more volume (steps of 0.02 in ln V), and the shape and atoms relaxed, the pressure changes by +1.20 and −1.10 GPa, which is a bulk modulus of 57.3 GPa. Each 1% of volume changes a by 0.33% and c by 0.35%.", "The r²SCAN gap changes by −105 meV when squeezed and by +99 meV when stretched, so dE/d ln V is 5.11 eV and dE/dP is −89.2 meV per GPa.", "The least direct gap changes by −85 meV when squeezed and by +81 meV when stretched, so its dE/d ln V is 4.16 eV and its dE/dP is −72.7 meV per GPa."]}, "run_times": {"this_property": ["r²SCAN relaxation in a fixed cell, 5 runs (10 atoms, 180 k-points): from 8 s (2 steps) to 13 s (5 steps) on 16 vCPUs (AMD EPYC), summing to 50 s.", "r²SCAN single point with band energies, 3 runs (10 atoms, 45 k-points, bands at 26 k-points): 10 to 16 s each on 4 vCPUs (AMD EPYC), summing to 38 s.", "Together these used 16 vCPU-minutes."]}}